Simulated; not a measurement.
{"formula": "YNiSb", "space_group": "F-43m", "property": "an insulator's band gap by Slater's half-occupation idea, a semilocal stand-in for GW", "method": {"name": "the DFT-1/2 method, starting from the crystal as relaxed in r²SCAN", "program": "VASP 6.6.1; Quantum ESPRESSO 7.5 for the free atoms' tabulated potentials", "run_in": "PBEsol-1/2", "in_general": "Ferreira, Marques and Teles's method (2008) adds to PBEsol the change in an atom's potential on losing half an electron, cut off to give the widest gap. It is self-consistent, without spin–orbit coupling. Against Tran and Blaha's measured gaps (2017), ours average 0.3 eV too wide for 32 semiconductors (at worst 1.0), and too narrow for five wide-gap oxides (0.5), seven wide-gap halides (1.0), and copper(I) oxide and halides (0.9). Quantum ESPRESSO's atomic code gives that change in the potential, and VASP the levels. Our own scripts trim the change, add it to the PAW data, choose the shells and radii, and find the band edges.", "caveats": ["Its base functional and its rule for d shells were kept here partly because the alternatives overshot measured gaps further, and this crystal may have been among those compared."]}, "caution": "Some of these results are doubtful; see the notes after them.", "structure": {"cell": {"a": 6.33}, "sites": [["Y", "4a", 0, 0, 0], ["Ni", "4c", 0.25, 0.25, 0.25], ["Sb", "4b", 0.5, 0.5, 0.5]], "relaxed_in": "r²SCAN", "starting_structure": "a measured one from the Crystallography Open Database"}, "values": {"band_gap_in_PBEsol-1/2_in_eV": 0.56, "excess_of_the_least_direct_gap_over_the_band_gap_in_PBEsol-1/2_in_eV": 0.83}, "notes_on_the_results": {"notes": ["Band gap in PBEsol-1/2, by VASP, on the structure that r²SCAN gave: 0.56 eV, indirect, from Γ to X. The least direct gap is 1.38 eV, at a point near k = (0.2, 0.04, 0.01). Here k is in the reciprocal axes of the conventional cell.", "In plain PBEsol, the valence top's projection on the atoms' orbitals is 46% Y d, 23% Ni p and 16% Sb p. Half an electron was taken from Y 4d.", "The radius was scanned on a coarser k-mesh, where plain PBEsol gives a gap of 0.29 eV. With Y 4d's potential cut off at 2.11, 2.47 and 2.89 Å, the gap is 0.52, 0.56 and 0.46 eV, so 2.40 Å was taken, at the peak of a curve through those.", "With the correction, Sb 5p holds 14% of the top on that mesh, short of the quarter from which a shell is corrected. Correcting it too would give 0.69 eV there, in place of 0.55. That threshold is only a convention, and a like crystal may fall on its other side.", "With the correction, the projection is 56% Y d, 22% Ni p and 13% Sb p at the valence top, and 74% Ni d and 16% Y d at the conduction bottom.", "Band gap in r²SCAN itself, by our DFT code in the ground state: 0.40 eV, indirect, from Γ to X."]}, "run_times": {"this_calculation": ["VASP, PBEsol-1/2 ground state and band-edge search, with the coarser runs that choose the correction (3 atoms, 7×7×7 k-mesh): 1.9 min on 16 vCPUs (Intel Xeon)."]}}